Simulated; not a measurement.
{"formula": "Ca2MgAg5", "space_group": "I4/mmm", "property": "plasma frequency and Fermi velocity", "method": {"name": "r²SCAN", "program": "The DFT code and BoltzTraP2 26.3.1", "known_error": "In our tests on 28 metals, its plasma frequencies missed the measured ones by 13% in the median and were mostly too high, most of all in the magnets Fe and FeSn, at 1.7 and 2.6 times the measured."}, "notes": ["BoltzTraP2 interpolated the bands from 117 irreducible k-points. The sums over the Fermi surface are at 300 K, without spin–orbit coupling. The plasma frequency is Drude's, unscreened. All electrons are taken to have one mean free path λ, which isn't calculated. Correlations that make electrons heavier are left out."], "values": {"plasma_frequency_eV": 5.7, "rms_fermi_velocity_1e5_m_per_s": 8.91, "resistivity_times_mean_free_path_1e-16_ohm_m2": 14.1, "lowest_plasma_frequency_eV": 5.58, "highest_plasma_frequency_eV": 5.93, "resistivity_times_mean_free_path_along_best_axis_1e-16_ohm_m2": 13.2, "resistivity_times_mean_free_path_along_worst_axis_1e-16_ohm_m2": 14.6}, "structure": {"cell": {"a": 5.003, "c": 13.536}, "sites": [["Ca", "4e", 0, 0, 0.2568], ["Mg", "2a", 0, 0, 0], ["Ag", "2b", 0, 0, 0.5], ["Ag", "8g", 0, 0.5, 0.1067]], "relaxed_in": "r²SCAN", "starting_structure": "a calculated one from the Alexandria database"}, "ground_state": {"method": "r²SCAN", "program": "dft", "energy_above_hull_meV_per_atom": 79, "magnetic_order": "none"}, "notes_on_the_results": {"notes": ["The plasma frequency is 5.58 eV in the ab plane and 5.93 along c, with a root mean square of 5.70. On their own k-mesh, these sums have 0.33 states per eV and atom at the Fermi level.", "The resistivity times λ is 14.6 × 10⁻¹⁶ Ω m² in the ab plane and 13.2 along c, with a harmonic mean of 14.1."]}, "run_times": {"this_property": ["r²SCAN single point with band energies, 2 runs (8 atoms, 256 k-points): 13 s (bands at 60 k-points) and 15 s (bands at 117 k-points) on 4 vCPUs (AMD EPYC).", "r²SCAN single point with band energies (8 atoms, 256 k-points, bands at 320 k-points): 18 s on 16 vCPUs (AMD EPYC).", "BoltzTraP2, band interpolation and Boltzmann transport, 2 runs (8 atoms, 6 bands): 14 s (60 irreducible k-points) and 14 s (117 irreducible k-points) on 4 vCPUs (Intel Xeon).", "Together these used 8.5 vCPU-minutes."]}}